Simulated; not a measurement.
{"formula": "CeFe2P2", "space_group": "I4/mmm", "property": "electric field gradients and quadrupole couplings", "method": {"name": "r²SCAN", "program": "dft", "known_error": "In our tests on 74 crystals, none a known magnet or with a U, 83 quadrupole couplings lay typically 10% from the measured ones, but small ones can be far off, and in four salts with nearly degenerate d orbitals Fe's Mössbauer splittings were mostly 1.6 to 3 times too large."}, "notes": ["Spin–orbit coupling is left out, which can move the gradients at and beside Ce. In our tests it moved some heavy elements' by next to nothing, and Bi's in Bi₂Se₃ by over half.", "The gradients are those of the magnetic state, whose order, uneven filling of the orbitals or slight distortion can give a site a gradient or an asymmetry that the structure's symmetry forbids.", "The remaining notes are on the crystal's structure and ground state.", "r²SCAN leaves the 4f electron of trivalent Ce at the Fermi level, which can make an insulator a metal. A partly filled 4f shell has several states in r²SCAN, and a calculation can end in one that is up to 0.1 eV per atom above the lowest. r²SCAN puts the magnetic metals Cr, Fe and Co too low in energy beside many of their compounds, so one that has been made can seem unstable, most of all where that element is among its competing phases.", "In square sheets of Fe in tetrahedra, r²SCAN gives moments that are too large, and often a gap. Real crystals with such sheets are mostly metals, with smaller moments or, as in FeSe and LiFeAs, no magnetic order.", "r²SCAN can give a metal moments that are too large, or that the real one lacks, and can choose the wrong order."], "caution": "Some of these results are doubtful; see the notes after them.", "structure": {"cell": {"a": 3.828, "c": 10.26}, "sites": [["Ce", "2a", 0, 0, 0], ["Fe", "4d", 0, 0.5, 0.25], ["P", "4e", 0, 0, 0.3565]], "relaxed_in": "r²SCAN", "starting_structure": "a calculated one from the Materials Project"}, "values": {"sites": null}, "ground_state": {"method": "r²SCAN", "program": "dft", "energy_above_hull_meV_per_atom": 28, "magnetic_order": "antiferromagnetic", "kind_of_order_is_decided_in_this_method": false}, "notes_on_the_results": {"notes": ["The gradients are for atoms at rest. Vzz is the tensor's principal value of largest size, in 10²¹ V/m², and η its asymmetry. None is given as a value, since a gradient at Fe didn't settle.", "The gradient at Fe didn't settle, since its Vzz of about −0.22 changes by 0.06 on a coarser mesh of k-points.", "Vzz at other sites: Ce +2.51, P +3.79. Vzz at Ce is unsure, since the f shell may be partly filled, and this calculation can't be relied on for which of its orbitals are filled.", "At another element's site that isn't called unsure, a coarser mesh of k-points may change the gradient by up to a quarter, or by 0.04 × 10²¹ V/m² where it is small.", "The remaining notes are on the crystal's structure and ground state.", "The magnetic order is undecided, since the lowest states are too close to rank with confidence."]}, "run_times": {"this_property": ["r²SCAN single point with electric field gradients, 2 runs (10 atoms, spin-polarised): 2.9 min (1,300 k-points) and 5.0 min (2,700 k-points) on 16 vCPUs (AMD EPYC)."]}}